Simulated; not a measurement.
{"formula": "Ca2Zn4GeSi3", "space_group": "P-4m2", "property": "orbital make-up of the electronic states", "method": {"name": "r²SCAN, with Löwdin's projections of the states", "program": "our DFT code", "known_error": "In our tests on 61 crystals, our DFT code and VASP agreed within 0.05 eV on a centre and 1 point on a share nine times in ten, but another choice of orbitals often changes a share by 10 to 60% of itself, and typically moves a centre by 0.1 eV, or by 0.3 for an early metal's d and 0.7 for a metal's p."}, "notes": ["Our DFT code projects the states on free atoms' orbitals, made orthogonal by Löwdin's method, and our own script averages over energy, so counts and shares are approximate.", "A shell's centre is the mean energy of the middle 80% of its filled states, over all its element's atoms, and its marks are the means around their 10% and 90% points. Its count includes its share of the bonds, so a formally empty shell has one too.", "In our tests against measurement (in arXiv:1505.05245 and arXiv:2007.11150), r²SCAN put the d states of Zn and Cd 1.6 to 3.2 eV too high.", "Energies are from the Fermi level, and states are counted down to −17 eV. A shell may have gaps between its marks, so its centre is a mean and needn't be a level. Weight in a distant band can pull a mark far out, and the centre too.", "Densities of states are of both spins, and are converged to about 5%, except beside narrow peaks and in dips. Those at the Fermi level are averaged over about 0.1 eV, so beside a steep edge they take in its tail.", "The rest of the states lies in shells that aren't named, such as most elements' outer s, or in no orbital, as between the atoms. Most metals' empty p shells aren't projected on, so their neighbours' counts and shares take in part of that weight.", "The empty d shell of Ca is projected on for the shares, and not for the counts.", "The d shell of Ca is wide enough to take in part of the neighbours' states, so its weight at the Fermi level can be too high."], "structure": {"cell": {"a": 4.181, "c": 10.439}, "sites": [["Ca", "2g", 0, 0.5, 0.2468], ["Zn", "1a", 0, 0, 0], ["Zn", "1b", 0.5, 0.5, 0], ["Zn", "2g", 0, 0.5, 0.6378], ["Ge", "1c", 0.5, 0.5, 0.5], ["Si", "1d", 0, 0, 0.5], ["Si", "2g", 0, 0.5, 0.865]], "relaxed_in": "r²SCAN", "starting_structure": "a calculated one from the Alexandria database"}, "values": {"filled_shells": {"Zn 3d": {"electrons_per_atom": 9.9, "centre_eV": -8.08, "lower_mark_eV": -8.5, "upper_mark_eV": -7.6}, "Ge 4s": {"electrons_per_atom": 1.7, "centre_eV": -8.73, "lower_mark_eV": -11.7, "upper_mark_eV": -2.8}, "Ge 4p": {"electrons_per_atom": 3.4, "centre_eV": -3.85, "lower_mark_eV": -8.5, "upper_mark_eV": -1.1}, "Si 3p": {"electrons_per_atom": 4.0, "centre_eV": -3.24, "lower_mark_eV": -7.1, "upper_mark_eV": -1.0}}, "states_at_the_fermi_level_per_eV_per_atom": 0.17, "mean_states_per_eV_per_atom_in_ranges_from_the_fermi_level": {"−1.5 to 0 eV": 0.25, "−0.3 to 0 eV": 0.15, "0 to 0.3 eV": 0.15, "0 to 1.5 eV": 0.3}, "shares_at_the_fermi_level_percent": {"Si 3p": 46, "Ge 4p": 17, "Ca 3d": 13, "Ge 4s": 3, "Zn 3d": 3, "the rest": 18}, "states_at_the_fermi_level_per_eV_per_atom_of_its_element": {"Ca 3d": 0.11, "Zn 3d": 0.011, "Ge 4s": 0.059, "Ge 4p": 0.28, "Si 3p": 0.26}}, "ground_state": {"method": "r²SCAN", "program": "our DFT code", "energy_above_hull_meV_per_atom": 55, "magnetic_order": "none"}, "notes_on_the_results": {"notes": ["Within 1.5 eV of the Fermi level the density of states, per eV and atom and averaged over about 0.1 eV, is highest (0.64) at +1.35 eV. Within 1.5 eV of the Fermi level it is lowest (0.14) at −0.30 eV."]}, "run_times": {"this_property": ["Our DFT code, r²SCAN single point with density of states, 2 runs (10 atoms, 324 k-points, 1,792-point k-mesh for the density of states): 21 to 22 s each on 16 vCPUs (AMD EPYC).", "Of these, the runs added for the analysis of the shells (methods run: r²SCAN) used 5.6 vCPU-minutes.", "Of these, the runs added for the analysis of the Fermi level (methods run: r²SCAN) used 5.9 vCPU-minutes.", "A calculation may also rest on runs that weren't added for it."]}}